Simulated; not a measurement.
{"formula": "YCI", "space_group": "C2/m", "property": "optical response and colour of a metal", "method": {"name": "r²SCAN+rVV10", "program": "dft", "known_error": "In our tests on 21 metals, its reflectance near 633 nm missed the measured one by 4 percentage points in the median, but by 19 to 28 in copper, TiN and AuAl₂, and in an earlier test by 38 in VN."}, "notes": ["The spectrum is that of independent particles, without local fields or spin–orbit coupling. The free electrons' damping isn't calculated, but taken as 0.1 eV. The transitions between bands are smeared by 0.1 eV, and their lifetimes, which would smooth peaks and dips, are left out.", "A reflectance is a flat surface's at normal incidence, and the colour is that of its mirror reflection in daylight. They and ε are means over polarisations. The film is free-standing and has that mean ε, and the sunlight is AM1.5G. The sphere is far smaller than the wavelength, and a value for a range is a mean over photon energy. The dip is the lowest clear local minimum from 390 to 750 nm, and its place is only rough.", "Local fields would change ε most for light polarised perpendicular to its layers.", "The lowest plasmon is taken as the first energy at which ε₁ rises through zero with an ε₂ under 2, or under 5 if that zero is sharp. The strongest peak of energy loss can lie far higher."], "structure": {"cell": {"a": 7.242, "b": 3.893, "c": 10.47, "beta": 93.72}, "sites": [["Y", "4i", 0.145, 0, 0.1321], ["C", "4i", 0.4233, 0, 0.031], ["I", "4i", 0.1739, 0, 0.6675]], "relaxed_in": "r²SCAN+rVV10", "starting_structure": "a measured one from the Crystallography Open Database"}, "values": {"unscreened_plasma_energy_of_free_electrons_eV": 2.86, "least_unscreened_plasma_energy_over_polarisations_eV": 0.58, "polarisation_of_plasmon_and_onset": "in the direction in which the crystal conducts best", "lowest_plasmon_eV": 2.29, "interband_onset_eV": null, "width_of_clear_window_above_plasmon_eV": 0.35, "reflectance_percent": {"450 nm": 21, "550 nm": 21, "633 nm": 33, "650 nm": 33}, "permittivity_at_633_nm": {"ε1": 2.7, "ε2": 0.75}, "dip_in_reflectance": {"wavelength_nm": 510, "reflectance_percent": 16}, "interband_ε2": {"0.5 eV": 23, "0.75 eV": 14, "1 eV": 4.9, "1.25 eV": 2.7, "1.5 eV": 1.4, "2 eV": 0.66, "3 eV": 3.6, "5 eV": 2.6}, "colour_CIELAB": {"L*": 55, "a*": 16, "b*": 4, "C*": 17}, "sunlight_absorbed_by_an_opaque_piece_percent": 61, "daylight_through_a_10_nm_film_percent": 87, "width_of_hyperbolic_range_eV": 1.83, "absorption_of_a_small_sphere_in_water_um2_per_um3": {"400 to 700 nm": 16, "700 to 1350 nm": 15}, "mean_interband_ε2_from_800_to_2500_nm": 8.5}, "ground_state": {"method": "r²SCAN+rVV10", "program": "dft", "energy_above_hull_meV_per_atom": 0, "magnetic_order": "none"}, "notes_on_the_results": {"notes": ["The free electrons' plasma energy is 2.86 eV (4.1 along a, 2.6 along b and 0.6 perpendicular to the ab plane). The plasmon is given for light polarised in the direction in which the crystal conducts best. With the transitions between bands, the lowest plasmon lies at 2.29 eV, where that polarisation's ε₁ rises through zero and ε₂, with the free electrons' part, is 0.88.", "Up to 8 eV, the mean ε₂ of the transitions between bands has local peaks of 24 at 0.5 eV, 4.2 at 2.9 eV, 6.7 at 4.0 eV and 5.4 at 5.4 eV. For light polarised in the direction in which the crystal conducts best, the ε₂ of the transitions between bands is already over 1 at 0.3 eV, the lowest energy that is looked at, so no onset is given. But it falls under 1 higher up. Counting only energies below 5 eV, it stays there longest from 1.85 eV, and that stretch ends at 2.64 eV. It stays under 1 from the plasmon up to 2.64 eV, which is a clear window of 0.35 eV.", "At 633 nm, by axis, ε is −2.4 + 1.0i along a, 2.4 + 0.99i along b and 8.2 + 0.23i along c. Depending on the polarisation, the reflectance runs from 6 to 69%, a contrast of 62 points by the unrounded values.", "Between 0.5 and 5 eV, a small sphere of it in water absorbs with its most prominent peak at 1.86 eV, where its cross-section for each volume is 55 μm² per μm³ and ε is −3.4 + 1.2i for the polarisation that absorbs most. The sphere's plasmon needs ε₁ near −3.5 and a small ε₂.", "From 0.3 eV, the lowest energy that is looked at, to 2.13 eV the crystal is hyperbolic: ε₁ is negative for one polarisation and positive for another, and in both larger in size than ε₂. The loss matters least at 1.68 eV, where ε is −5.5 + 1.9i along a and 7.6 + 0.23i along c. Its upper end is set by the negative ε₁, and just beyond it ε is −0.95 + 0.96i along a."]}, "run_times": {"this_property": ["r²SCAN+rVV10 single point with independent-particle optics (6 atoms, 432 k-points, 52 empty bands): 6.0 min on 16 vCPUs (AMD EPYC)."]}}